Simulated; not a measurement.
{"formula": "Ca2AgZn", "space_group": "Amm2", "property": "electric field gradients and quadrupole couplings", "method": {"name": "r²SCAN", "program": "dft", "known_error": "In our tests on 74 crystals, 83 quadrupole couplings of various elements lay typically 10% from the measured ones, and within 25% four times in five, though small ones can be far off."}, "notes": ["The gradients are for atoms at rest. Vzz is the tensor's principal value of largest size. A coupling is the size of eQVzz/h, for the isotope's tabulated quadrupole moment Q (Stone, IAEA, INDC(NDS)-0833, 2021). A site's number counts its element's sites in the structure's order."], "caution": "Some of these results are doubtful; see the notes after them.", "structure": {"cell": {"a": 4.481, "b": 4.196, "c": 11.301}, "sites": [["Ca", "2a", 0, 0, 0], ["Ca", "2b", 0.5, 0, 0.2881], ["Ag", "2a", 0, 0, 0.7096], ["Zn", "2b", 0.5, 0, 0.577]], "relaxed_in": "r²SCAN", "starting_structure": "a calculated one, made by putting other elements into a structure from the Materials Project or the Crystallography Open Database and relaxing it with the learned potential PET-OMat"}, "values": {"sites": {"Ca1": {"Vzz_1e21_V_per_m2": 0.47, "asymmetry": 0.95, "isotope": "43Ca", "quadrupole_coupling_size_MHz": 0.462, "highest_NQR_line_MHz": 0.09}, "Ca2": {"Vzz_1e21_V_per_m2": -0.56, "asymmetry": 0.39, "isotope": "43Ca", "quadrupole_coupling_size_MHz": 0.556, "highest_NQR_line_MHz": 0.117}, "Ag": {"Vzz_1e21_V_per_m2": 6.0, "asymmetry": 0.9}, "Zn": {"Vzz_1e21_V_per_m2": 3.02, "asymmetry": 0.23, "Vzz_axis": "along b", "isotope": "67Zn", "quadrupole_coupling_size_MHz": 8.91, "highest_NQR_line_MHz": 2.65}}}, "ground_state": {"method": "r²SCAN", "program": "dft", "energy_above_hull_meV_per_atom": 10, "magnetic_order": "none"}, "notes_on_the_results": {"notes": ["At Ca1, Ca2 and Ag, a coarser mesh of k-points may change the gradient by up to a quarter, or by 0.04 × 10²¹ V/m² where it is small.", "Where the asymmetry is near 1, Vzz's sign and axis say little."]}, "run_times": {"this_property": ["r²SCAN single point with electric field gradients, 2 runs (4 atoms): 19 s (3,900 k-points) and 41 s (9,600 k-points) on 16 vCPUs (AMD EPYC)."]}}